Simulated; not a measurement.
{"formula": "PbTc2O6", "space_group": "R-3m", "property": "relaxed structure and formation energy", "method": {"name": "r²SCAN", "program": "dft", "known_error": "On oxides and halides in our tests, it missed measured formation enthalpies by 0.07 eV per atom and volumes by 1% on average. Its competing phases and elements may have used any of our builds. Put on one zero, their energies agreed within 0.13 meV per atom in nine of ten, but about one magnetic run in fifty ended in another state."}, "notes": ["A learned potential took the relaxation's first steps, and DFT finished it. No distortion of lower symmetry was looked for, except any that an order of spins or orbitals brings, so the crystal may be unstable against one.", "The values with spin–orbit coupling rest on a further run, with no atom moved and the spins started along c. All the others leave it out. In our tests on four compounds of Pb, formation energies lay 0.12 eV per atom below measured enthalpies on average without the coupling, and 0.03 below with it.", "The hull is built from a list of measured and predicted phases of these elements, in the same method. Most of those were relaxed by a learned potential and then loosely by DFT, which in a few left the potential's cell as it was.", "In our tests the cohesive energies of 22 transition metals missed by 0.4 eV per atom on average, and a compound carries its elements' errors in proportion.", "Without spin–orbit coupling, which lowers free atoms of Tl, Pb, Bi and Po, the cohesive energy is too high.", "The density takes Tc's mass number as 98.", "The states at the Fermi level are averaged over about 0.1 eV.", "A label such as Pb1 counts that element's sites, in the structure's order.", "The formation energy is relative to fcc Pb, hcp Tc and O₂ molecules.", "Our list of phases has no other structure of this formula, so none was compared.", "Technetium has no stable isotope, so this crystal is radioactive.", "Without a U, r²SCAN can turn an insulating oxide or halide with moments into a metal.", "r²SCAN can give a metal moments that are too large, or that the real one lacks, and can choose the wrong order."], "values": {"formation_energy_eV_per_atom": -1.566, "energy_above_hull_meV_per_atom": 10, "cohesive_energy_eV_per_atom": 5.16, "band_gap_eV": 0.0, "states_at_fermi_level_per_eV_per_atom": 0.19, "unenhanced_sommerfeld_coefficient_mJ_per_K2_per_mol_of_atoms": 0.46, "density_g_per_cm3": 7.24, "volume_Å3_per_atom": 12.72, "magnetic_order": "antiferromagnetic", "kind_of_order_is_decided_in_this_method": true, "net_moment_μB_per_formula_unit": 0.0, "formation_energy_with_spin_orbit_eV_per_atom": -1.532, "band_gap_with_spin_orbit_eV": 0.0, "states_at_fermi_level_with_spin_orbit_per_eV_per_atom": 0.2, "dimensions_of_bonding": 3, "is_polar": false, "nearest_neighbours_Å": {"Tc–O": 1.88, "Pb–O": 2.31}, "neighbours": {"Pb1": "12 O (6 at 2.70 and 6 at 3.02 Å)", "Pb2": "3 O at 2.31 Å [PbO₃ trigonal pyramid]", "Tc": "6 O (4 at 1.88 and 2 at 2.03 Å) [TcO₆ octahedron, angles 80 to 95°]", "O1": "2 Tc at 1.88 Å (158° apart) and 1 Pb at 3.02 Å", "O2": "2 Tc at 2.03 Å (100° apart) and 2 Pb at 2.31 and 2.70 Å", "O3": "2 Tc at 1.88 Å (149° apart)"}, "shortest_distances_of_other_pairs_Å": {"Tc–Tc": 3.12, "Pb–Pb": 3.64, "Pb–Tc": 3.83}, "lowest_mixture_of_other_formulas": [{"formula": "Pb4Tc4O13", "space_group": "F-43m", "share_of_atoms": 0.424, "formation_energy_eV_per_atom": -1.562, "structure_is_from": "our own calculations"}, {"formula": "PbTc2O8", "space_group": "P31m", "share_of_atoms": 0.333, "formation_energy_eV_per_atom": -1.528, "structure_is_by_analogy": true}, {"formula": "TcO2", "space_group": "P2_1/c", "share_of_atoms": 0.242, "formation_energy_eV_per_atom": -1.667, "structure_is_from": "the Materials Project"}], "energy_above_that_mixture_meV_per_atom": 10}, "structure": {"cell": {"a": 10.37, "c": 11.059}, "sites": [["Pb", "3a", 0, 0, 0], ["Pb", "6c", 0, 0, 0.3293], ["Tc", "18g", 0.3495, 0, 0.5], ["O", "18f", 0.2908, 0, 0], ["O", "18h", 0.0954, 0.9046, 0.811], ["O", "18h", 0.1511, 0.8489, 0.4747]], "relaxed_in": "r²SCAN", "before_relaxation": {"source": "a guess, made by putting other elements into another crystal's structure, and relaxing or resizing it with learned potentials", "space_group": "R-3m", "cell": {"a": 10.331, "c": 11.038}, "sites": [["Pb", "3a", 0, 0, 0], ["Pb", "6c", 0, 0, 0.3262], ["Tc", "18g", 0.348, 0, 0.5], ["O", "18f", 0.2916, 0, 0], ["O", "18h", 0.0952, 0.9048, 0.8118], ["O", "18h", 0.1535, 0.8465, 0.4766]]}}, "notes_on_the_results": {"notes": ["Through its 12 O, Pb1 shares faces with 2 Pb, and edges with 12 Tc. Through its 3 O, Pb2 shares a face with 1 Pb, and corners with 6 Tc. Through its 6 O, Tc shares edges with 2 Pb and 1 Tc, and corners with 2 Pb and 4 Tc (Tc–O–Tc 149 to 158°).", "The relaxed crystal is itself among the listed phases, one built by analogy with a form of PbRe₂O₆."]}, "run_times": {"relaxation_and_ground_state": ["The learned potential PET-MAD, first guess at the structure, which DFT may not use (27 atoms): 14 s on 4 vCPUs (AMD EPYC).", "r²SCAN single point, 8 runs (27 atoms): from 16 s (54 k-points, light settings) to 58 s (32 k-points, spin-polarised) on 4 vCPUs (Intel Xeon), summing to 5.0 min.", "r²SCAN single point, 17 runs (spin-polarised, light settings): from 6 s (54 atoms, 3×3×3 k-mesh) to 90 s (27 atoms, 54 k-points) on 16 vCPUs, summing to 8.8 min.", "r²SCAN relaxation, 11 runs: from 23 s (27 atoms, 275 k-points, 2 steps) to 4.1 min (27 atoms, 128 k-points, spin-polarised, 12 steps) on 16 vCPUs, summing to 18 min.", "r²SCAN single point with band energies (27 atoms, 275 k-points, bands at 100 k-points, spin-polarised): 1.9 min on 16 vCPUs (Intel Xeon).", "r²SCAN single point with density of states (27 atoms, 54 k-points, 432-point k-mesh for the density of states, spin-polarised): 28 s on 16 vCPUs (Intel Xeon).", "r²SCAN+SOC single point with density of states (27 atoms, 54 k-points, 432-point k-mesh for the density of states): 62 s on 16 vCPUs (AMD EPYC).", "Together these used 8.5 vCPU-hours."]}}